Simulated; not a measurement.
{"series": "Loss of PMe3 from In(PMe3)Z3 as a neutral molecule, in the gas", "what_changes": "the ligand Z, which stays", "about": "These values are gathered from the members' own records, and the series may have further members that aren't given here. A pair of members is compared in the methods that have both. The methods disagree on it if two put it in opposite orders, each by more than any stated margin, and it's otherwise too close to tell if one is within that margin. Signs are counted likewise. A percentage is null where the mean size is within the margin. Agreement between methods doesn't show that they're right.", "quantities": [{"quantity": "the reaction's enthalpy at 298 K, in kJ/mol", "methods_and_checks": ["Single points, in Gaussian bases, on PBE0-D3(BJ) structures, with shared vibrational and spin–orbit terms. CCSD(T) is in a triple-zeta basis, with MP2's correction to quadruple zeta. A member may never have been made. The check that follows covers only the members that are marked as within it. On 25 measured binding enthalpies of neutral ligands (mostly CO on transition metals, and amines and ethers on group 13), ωB97M-V is off by a mean of 13 kJ/mol (12%), and misses the marks that were set beforehand."], "members": [{"member": "InH3(PMe3) (Z = H)", "note": "It's within the check.", "ωB97M-V": 81.2, "PBE0-D3(BJ)": 90.9, "r²SCAN-D4": 91.0, "ωB97M(2)": 85.0, "CCSD(T)": 82.3}, {"member": "InMe3(PMe3) (Z = Me)", "note": "It's within the check.", "ωB97M-V": 65.9, "PBE0-D3(BJ)": 73.3, "r²SCAN-D4": 71.1, "ωB97M(2)": 68.8, "CCSD(T)": 67.8}, {"member": "InF3(PMe3) (Z = F)", "note": "It's within the check.", "ωB97M-V": 151.5, "PBE0-D3(BJ)": 160.4, "r²SCAN-D4": 158.6, "ωB97M(2)": 153.9, "CCSD(T)": 152.0}, {"member": "InCl3(PMe3) (Z = Cl)", "note": "It's within the check.", "ωB97M-V": 139.7, "PBE0-D3(BJ)": 149.2, "r²SCAN-D4": 146.1, "ωB97M(2)": 142.4, "CCSD(T)": 139.0}, {"member": "InBr3(PMe3) (Z = Br)", "note": "It's within the check.", "ωB97M-V": 134.0, "PBE0-D3(BJ)": 143.7, "r²SCAN-D4": 138.4, "ωB97M(2)": 137.2, "CCSD(T)": 135.1}], "agreement": {"margin": 4.0, "all methods": {"on_each_member's_sign": {"agree": 5, "disagree": 0}, "on_each_pair's_order": {"agree": 9, "disagree": 0, "too_close_to_tell": 1}}, "PBE0-D3(BJ) against ωB97M-V": {"on_each_member's_sign": {"agree": 5, "disagree": 0}, "on_each_pair's_order": {"agree": 10, "disagree": 0}, "mean_difference": 9.04, "mean_absolute_difference_as_percent_of_the_mean_size": 7.9, "mean_absolute_difference_in_changes_between_members_as_percent_of_their_mean_size": 2.4}, "r²SCAN-D4 against ωB97M-V": {"on_each_member's_sign": {"agree": 5, "disagree": 0}, "on_each_pair's_order": {"agree": 10, "disagree": 0}, "mean_difference": 6.58, "mean_absolute_difference_as_percent_of_the_mean_size": 5.7, "mean_absolute_difference_in_changes_between_members_as_percent_of_their_mean_size": 5.5}, "ωB97M(2) against ωB97M-V": {"on_each_member's_sign": {"agree": 5, "disagree": 0}, "on_each_pair's_order": {"agree": 10, "disagree": 0}, "mean_difference": 3.0, "mean_absolute_difference_as_percent_of_the_mean_size": 2.6, "mean_absolute_difference_in_changes_between_members_as_percent_of_their_mean_size": 1.4}, "CCSD(T) against ωB97M-V": {"on_each_member's_sign": {"agree": 5, "disagree": 0}, "on_each_pair's_order": {"agree": 9, "disagree": 0, "too_close_to_tell": 1}, "mean_difference": 0.78, "mean_absolute_difference_as_percent_of_the_mean_size": 0.9, "mean_absolute_difference_in_changes_between_members_as_percent_of_their_mean_size": 2.5}}}, {"quantity": "the length of the bond that breaks, in Å", "methods_and_checks": ["Relaxed in PBE0-D3(BJ), in the DFT code. On 33 measured gas-phase bond lengths, PBE0-D3(BJ) is off by a mean of 0.009 Å (0.5%), and passes the marks that were set beforehand."], "members": [{"member": "InH3(PMe3) (Z = H)", "PBE0-D3(BJ)": 2.665}, {"member": "InMe3(PMe3) (Z = Me)", "PBE0-D3(BJ)": 2.715}, {"member": "InF3(PMe3) (Z = F)", "PBE0-D3(BJ)": 2.586}, {"member": "InCl3(PMe3) (Z = Cl)", "PBE0-D3(BJ)": 2.584}, {"member": "InBr3(PMe3) (Z = Br)", "PBE0-D3(BJ)": 2.586}]}]}